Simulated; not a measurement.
{"formula": "Cu2MgSiS4", "space_group": "Pmn2_1", "property": "band gap", "method": {"name": "HSE06, without phonons or spin–orbit coupling, but for the values that name the coupling", "program": "dft", "known_error": "In our tests on 80 compounds of Cu or Ag, HSE06 missed the measured gap by 0.35 eV on average, and was usually too narrow."}, "structure": {"cell": {"a": 7.543, "b": 6.405, "c": 6.17}, "sites": [["Cu", "4b", 0.2479, 0.1767, 0], ["Mg", "2a", 0, 0.3438, 0.4894], ["Si", "2a", 0, 0.6782, 0.9919], ["S", "2a", 0, 0.3589, 0.8887], ["S", "2a", 0, 0.6953, 0.3389], ["S", "4b", 0.2284, 0.8381, 0.8691]], "relaxed_in": "r²SCAN", "starting_structure": "a measured one from the Crystallography Open Database"}, "values": {"band_gap_eV": 3.07, "gap_type": "direct", "valence_top_at": "Γ", "conduction_bottom_at": "Γ", "least_direct_gap_eV": 3.07, "band_gap_with_spin_orbit_eV": 3.06}, "measured": ["The measured optical gap is 3.2 eV, at an unstated temperature, by diffuse reflectance, taken here to be of the form with space group Pmn2_1 (from a paper on the web site osti.gov).", "A measured optical gap includes the effect of vibrations, which usually narrow it, by as much as 1 eV in the widest gaps. The exciton's binding lowers it too, and only some calculations include that. It can lie above a calculated one where the gap is indirect or forbidden, or where it is read from a Tauc plot, which depends on the kind of transition that is assumed.", "Measured: band gap 3.2 eV (orthorhombic).", "Measured: band gap 3.2 eV (powder, UV/Vis/NIR diffuse reflectance)."], "ground_state": {"method": "r²SCAN", "program": "dft", "energy_above_hull_meV_per_atom": 2, "band_gap_eV": 2.22, "magnetic_order": "none"}, "notes_on_the_results": {"notes": ["The gap with spin–orbit coupling is HSE06's, less the 0.01 eV that the coupling takes from the gap in r²SCAN on this structure."]}, "run_times": {"this_property": ["HSE06 single point with band energies (16 atoms, 36 k-points, bands at 3 k-points): 67 s on 16 vCPUs (AMD EPYC).", "r²SCAN+SOC single point with band energies (16 atoms, 36 k-points, with a search for the band edges): 6.9 min on 16 vCPUs (AMD EPYC).", "Together these used 2.1 vCPU-hours.", "Of these, the runs added for a study of the band edges with spin–orbit coupling used 1.8 vCPU-hours."]}}